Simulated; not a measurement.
{"formula": "Sn2O3", "space_group": "R-3", "property": "electronic permittivity and Born charges", "method": {"name": "HSE06 perturbation theory, with the ions held, on the structure from r²SCAN+rVV10", "program": "dft", "known_error": "In our tests of HSE06 on 19 crystals without moments, the electronic permittivity was typically 2% from the measured one, and at worst 35% too low."}, "notes": ["Those differ slightly, which adds to the error of any difference between the runs, and can by itself fail a check.", "The indices and the reflectance, at normal incidence, hold well below the gap and above the vibrations, and the polarisability is by Clausius and Mossotti's relation. A single permittivity is a mean over directions, and the single index and the reflectance follow from the mean electronic permittivity. The principal indices are listed lowest first, and the birefringence is their spread.", "Tensors have x along a and y in the plane of a and b, and a Born tensor is that of the atom at its site's listed position, with a row for each direction of the field. An element's sites are numbered in the structure's order.", "The structure's stability wasn't tested in HSE06.", "The values leave out spin–orbit coupling.", "The remaining notes are on the crystal's structure and ground state.", "The gap in r²SCAN+rVV10 is typically 20 to 30% too narrow, by our tests."], "caution": "Some of these results are doubtful; see the notes after them.", "structure": {"cell": {"a": 5.314, "c": 20.602}, "sites": [["Sn", "6c", 0, 0, 0.1072], ["Sn", "6c", 0, 0, 0.3331], ["O", "18f", 0.0009, 0.3472, 0.0541]], "relaxed_in": "r²SCAN+rVV10", "starting_structure": "a calculated one from the Open Quantum Materials Database"}, "values": {"electronic_permittivity": 4.19, "refractive_index": 2.05, "principal_refractive_indices": [1.984, 2.078, 2.078], "birefringence": 0.093, "reflectance_below_the_gap": 0.118, "electronic_polarisability_Å3_per_formula_unit": 10.3, "electronic_permittivity_tensor": [[4.32, 0, 0], [0, 4.32, 0], [0, 0, 3.94]], "born_charges_e": [{"site": "Sn1", "mean": 2.72, "tensor": [[2.69, 0, 0], [0, 2.69, 0], [0, 0, 2.78]]}, {"site": "Sn2", "mean": 4.09, "tensor": [[4.49, 0.05, 0], [-0.05, 4.49, 0], [0, 0, 3.29]]}, {"site": "O", "mean": -2.27, "tensor": [[-2.17, 0.38, -0.54], [0.42, -2.62, 1.16], [-0.45, 0.9, -2.02]]}]}, "ground_state": {"method": "r²SCAN+rVV10", "program": "dft", "energy_above_hull_meV_per_atom": 85, "magnetic_order": "none"}, "notes_on_the_results": {"notes": ["The field's k-mesh was a little too coarse. So HSE06's response is corrected by two thirds of the change that r²SCAN shows from that mesh to a converged one, since HSE06's electronic permittivity changed by about that share in our tests. Uncorrected, the mean electronic permittivity is 4.16.", "The remaining notes are on the crystal's structure and ground state.", "Only estimates put some other structures of this formula higher, so one may still be lower. They rest partly on a stored DFT result in the DFT code's r²SCAN, shifted by a fit to the scale of the DFT code's r²SCAN+rVV10, and partly on a structure that a learned potential relaxed, and DFT didn't."]}, "run_times": {"this_property": ["HSE06 single point (10 atoms, 32 k-points): 9 s on 16 vCPUs (AMD EPYC).", "HSE06 DFPT permittivity and Born charges with their ground state (10 atoms, 32 k-points): 5.0 min on 16 vCPUs (AMD EPYC).", "r²SCAN DFPT permittivity and Born charges with their ground state (10 atoms, 32 k-points): 86 s on 4 vCPUs (AMD EPYC).", "r²SCAN DFPT permittivity and Born charges with their ground state (10 atoms, 81 k-points, further k-points of its own for the field's response): 30 s on 4 vCPUs (Intel Xeon Platinum 8259CL).", "Together these used 90 vCPU-minutes."]}}